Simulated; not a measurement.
{"formula": "LiMgRhH6", "space_group": "P-43m", "property": "band gap", "method": {"name": "HSE06, without phonons or spin–orbit coupling, but for the values that name the coupling", "program": "dft", "known_error": "In our tests on 13 compounds of Ru, Rh or Os without moments, to which it gave under 2.3 eV, HSE06's gap was always wider than the measured one, by 0.35 eV on average."}, "notes": ["If this gap lies between the filled and the empty d levels of Rh, excitations within that shell can absorb light far below it.", "HSE06's band edges were sought on its k-mesh, at points where the ground state's bands lie at or near their edges, and where its own levels pointed to a narrower gap. So a place that symmetry doesn't fix is usually taken from those bands, and is only rough.", "Coordinates of k are in the reciprocal axes of the conventional cell."], "structure": {"cell": {"a": 6.612}, "sites": [["Li", "1a", 0, 0, 0], ["Li", "3d", 0.5, 0, 0], ["Mg", "1b", 0.5, 0.5, 0.5], ["Mg", "3c", 0, 0.5, 0.5], ["Rh", "4e", 0.2581, 0.2581, 0.2581], ["H", "12i", 0.2512, 0.2512, 0.505], ["H", "12i", 0.2529, 0.2529, 0.0113]], "relaxed_in": "r²SCAN", "starting_structure": "a guess, made by putting other elements into another crystal's structure, and relaxing or resizing it with learned potentials"}, "values": {"band_gap_eV": 3.85, "gap_type": "indirect", "valence_top_at": "near k = (0.37, 0.37, 0)", "conduction_bottom_at": "Γ", "least_direct_gap_eV": 4.44, "least_direct_gap_at": "Γ", "band_gap_with_spin_orbit_eV": 3.85}, "ground_state": {"method": "r²SCAN", "program": "dft", "energy_above_hull_meV_per_atom": 0, "band_gap_eV": 3.23, "magnetic_order": "none"}, "notes_on_the_results": {"notes": ["Spin–orbit coupling doesn't change the gap in r²SCAN on this structure, and so is taken not to change HSE06's."]}, "run_times": {"this_property": ["HSE06 single point with band energies (36 atoms, 3×3×3 k-mesh, bands at 3 k-points): 12 s on 16 vCPUs (AMD EPYC).", "r²SCAN+SOC single point with band energies (36 atoms, 32 k-points, with a search for the band edges over many further k-points): 24 s on 16 vCPUs (AMD EPYC).", "Together these used 9.6 vCPU-minutes.", "Of these, the runs added for a study of the band edges with spin–orbit coupling (methods run: r²SCAN+SOC) used 6.4 vCPU-minutes.", "A calculation may also rest on runs that weren't added for it."]}}